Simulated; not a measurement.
{"formula": "Mo3B2", "space_group": "P4/mbm", "property": "plasma frequency and Fermi velocity", "method": {"name": "r²SCAN", "program": "The DFT code and BoltzTraP2 26.3.1", "known_error": "In our tests on 28 metals, its plasma frequencies missed the measured ones by 13% in the median and were mostly too high, most of all in the magnets Fe and FeSn, at 1.7 and 2.6 times the measured."}, "notes": ["BoltzTraP2 interpolated the bands from 1134 irreducible k-points. The sums over the Fermi surface are at 300 K, without spin–orbit coupling. The plasma frequency is Drude's, unscreened. All electrons are taken to have one mean free path λ, which isn't calculated. Correlations that make electrons heavier are left out."], "values": {"plasma_frequency_eV": 5.75, "rms_fermi_velocity_1e5_m_per_s": 5.59, "resistivity_times_mean_free_path_1e-16_ohm_m2": 8.96, "lowest_plasma_frequency_eV": 5.11, "highest_plasma_frequency_eV": 6.04, "resistivity_times_mean_free_path_along_best_axis_1e-16_ohm_m2": 8.41, "resistivity_times_mean_free_path_along_worst_axis_1e-16_ohm_m2": 10.3}, "structure": {"cell": {"a": 6.01, "c": 3.145}, "sites": [["Mo", "2a", 0, 0, 0], ["Mo", "4h", 0.1729, 0.6729, 0.5], ["B", "4g", 0.3877, 0.8877, 0]], "relaxed_in": "r²SCAN", "starting_structure": "a calculated one from the Materials Project"}, "ground_state": {"method": "r²SCAN", "program": "dft", "energy_above_hull_meV_per_atom": 21, "magnetic_order": "none"}, "notes_on_the_results": {"notes": ["The plasma frequency is 6.04 eV in the ab plane and 5.11 along c, with a root mean square of 5.75.", "The resistivity times λ is 8.41 × 10⁻¹⁶ Ω m² in the ab plane and 10.3 along c, with a harmonic mean of 8.96."]}, "run_times": {"this_property": ["r²SCAN single point with band energies (10 atoms, 400 k-points, bands at 80 k-points): 15 s on 4 vCPUs (AMD EPYC).", "r²SCAN single point with band energies, 6 runs (10 atoms, 400 k-points): from 4 s (bands at 180 k-points) to 14 s (bands at 1,134 k-points) on 16 vCPUs, summing to 54 s.", "BoltzTraP2, band interpolation and Boltzmann transport, 4 runs (10 atoms): from 6 s (6 bands, 80 irreducible k-points) to 13 s (7 bands, 1,134 irreducible k-points) on 4 vCPUs (AMD EPYC), summing to 36 s.", "Together these used 18 vCPU-minutes."]}}